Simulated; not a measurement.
{"material": "amorphous SiO₂/largely crystalline HfO₂ with an oxide layer of Rb", "family": "dipole layers between amorphous silica and largely crystalline hafnia", "design": {"dopant": "Rb", "codopant": null, "share": 50}, "added_cations_1e14_per_cm2": {"Rb": 7.26}, "method": "Learned potentials made this structure. NEP89 quenched the two films, and PET-MAD relaxed them, and then, with every mass set to 25 u, melted the middle of the stack at 5000 K, held it at 3200 K for 4.5 ps, cooled it to 1400 K in 9 ps and then to 100 K, and relaxed it. r²SCAN at 500 eV (PAW, Γ point, dipole correction) then relaxed it for up to 12 steps, towards 0.12 eV/Å. Atoms tagged 0 stayed where the potentials put them, and those tagged 2 moved as one body. The undoped stacks' and crystalline oxides' values were calculated beforehand in the DFT code, with the same PAW files. A threshold shift is the vacuum step of a blank, which is the same stack with a layer of HfO₂, less this stack's.", "check_against_measurements": "This method missed its check: for six elements, differences between mean shifts were 0.32 V off, where 0.25 was allowed and predicting no change gives 0.44. That supports a large change's direction, and not its size. The other quantities are unchecked. No measured shift was compared for Rb.", "limits": "There is no silicon channel, gate metal or fixed charge, and the layer was put at the interface by hand. The potentials have no explicit long-range electrostatics. PET-MAD's energies favour large dipoles more than r²SCAN's do, so it probably exaggerates differences between layers. The slab's free faces can set its gap. The melt's height is fixed by an assumed volume for each oxide, which the added thickness mostly repeats.", "note": "This is one small glass. Its step scatters from glass to glass by 0.6 to 1.2 V, depending on the layer, so only the mean of many is a prediction. A state's shares are as the DFT code divides it among the atoms, and another division would give other shares.", "zero_of_the_shifts": "The blank only adds HfO₂ to HfO₂, which should shift nothing, yet its vacuum step lies 0.26 ± 0.05 V from that of the stack with no layer, for an unknown cause. So the zero of these shifts is unsure by about that much, and those from the blank were mostly more negative than the measured ones.", "threshold_shift_of_all_cells_V": {"mean": -2.166, "standard_error": 0.126, "cells": 112, "mean_from_the_stack_with_no_layer": -1.906}, "r2SCAN": {"vacuum_step_hafnia_less_silica_eV": -0.195, "slab_gap_eV": 3.716, "highest_filled_state_shares": {"O": 0.95, "Si": 0.0, "Hf": 0.04, "Rb": 0.01}, "lowest_empty_state_shares": {"O": 0.61, "Si": 0.19, "Hf": 0.03, "Rb": 0.17}, "threshold_shift_V": -2.19, "largest_force_left_eV_per_angstrom": 0.085, "dopants": {"Rb": {"effective_coordination_number": 5.34, "oxygen_bond_angstrom": 2.881, "share_of_its_oxygens_on_Si": 0.64, "share_of_its_oxygens_on_Hf": 0.42}}, "Si_O_Si_bridges": 46, "oxygens_on_one_Si": 5, "O_O_bonds": 0}, "structure_from_the_learned_potentials": {"cell_angstrom": [10.5, 10.5, 30.0], "elements": "O Si Si Si O O O Si O O O Si Si O Si O Si Si Si O Si O O Si O O O Si Si O O O O O Si O O Si O O Si O O O O Si O O Si O O O O Si O Si O O O Si Si O O Si O O O O O O O O Hf O O Hf O O O O Hf O O Hf Hf O Hf O O O Hf O Hf O O O O O Hf O Hf O O O Hf O O Hf O O Hf Hf O O Hf O O O O Hf Hf O O O O Hf O Hf O O Hf O O O Hf O O O Hf O Hf O O Hf Rb Rb O O Rb O Rb Rb Rb O Rb Rb", "tags": "111000111110010001101110010110011100010110000011001010110000011100100001212122111212211222111112212121112212111121222211221111222212112222221121111111111111", "positions_angstrom": [[4.678, 2.595, 13.053], [4.815, 2.965, 11.386], [6.591, 7.114, 9.487], [1.159, 3.825, 6.288], [6.919, 7.622, 6.304], [6.469, 1.469, 6.526], [10.183, 4.081, 10.203], [9.279, 3.231, 11.28], [9.126, 0.321, 13.069], [3.868, 9.694, 11.742], [1.842, 8.37, 13.113], [8.874, 3.632, 6.614], [10.361, 4.846, 8.789], [6.555, 1.032, 13.873], [3.841, 4.795, 6.092], [1.033, 4.197, 7.875], [7.846, 0.888, 7.203], [7.047, 1.313, 10.123], [4.344, 0.064, 10.424], [4.77, 3.497, 5.693], [7.061, 5.217, 11.624], [10.304, 0.557, 10.746], [4.96, 7.427, 13.312], [8.081, 8.376, 7.188], [1.217, 0.791, 8.525], [5.642, 4.547, 11.916], [1.856, 8.238, 7.706], [7.68, 10.373, 13.785], [0.762, 10.312, 9.72], [8.982, 2.022, 6.907], [10.392, 9.069, 9.158], [6.153, 2.584, 10.51], [5.923, 7.808, 10.803], [7.32, 6.539, 12.574], [2.26, 1.358, 7.423], [3.602, 4.779, 7.691], [3.718, 9.927, 8.916], [10.416, 0.966, 12.307], [2.317, 4.683, 5.5], [8.391, 1.981, 10.806], [4.969, 1.498, 14.315], [7.567, 8.204, 8.747], [1.594, 2.268, 6.274], [10.159, 4.002, 5.662], [4.715, 6.122, 5.771], [6.066, 3.047, 6.576], [7.331, 5.788, 10.092], [6.004, 0.067, 10.415], [0.318, 7.854, 8.182], [0.245, 6.421, 8.955], [1.749, 9.477, 10.671], [8.157, 9.908, 6.647], [1.359, 0.432, 12.814], [4.162, 3.597, 8.634], [10.319, 2.596, 12.375], [6.214, 7.802, 12.482], [7.372, 3.883, 6.052], [3.384, 2.216, 8.235], [7.768, 0.681, 8.788], [3.17, 9.232, 7.539], [5.41, 7.195, 6.78], [3.98, 3.948, 10.208], [8.359, 4.317, 12.038], [2.288, 9.612, 12.251], [5.585, 6.609, 8.296], [2.811, 0.039, 6.646], [3.901, 1.565, 10.817], [9.612, 7.793, 7.061], [8.996, 4.578, 7.936], [4.389, 8.449, 6.849], [5.712, 3.369, 8.148], [7.153, 9.095, 12.908], [4.253, 0.024, 24.071], [2.077, 7.301, 18.647], [5.726, 0.025, 22.686], [2.949, 10.45, 20.24], [2.961, 8.781, 24.444], [8.246, 7.023, 22.492], [7.499, 10.211, 18.64], [7.022, 8.794, 20.842], [4.934, 2.147, 17.925], [8.249, 3.524, 22.493], [8.697, 7.198, 16.159], [4.254, 3.524, 24.074], [6.838, 5.277, 22.978], [1.784, 8.742, 20.852], [8.879, 5.623, 17.446], [5.721, 7.025, 22.684], [0.154, 1.774, 24.494], [0.154, 8.775, 24.497], [5.796, 8.966, 18.999], [9.861, 6.778, 19.031], [7.938, 3.273, 20.315], [6.914, 1.586, 20.925], [1.826, 5.254, 20.787], [3.0, 0.025, 22.486], [5.401, 8.773, 24.499], [9.937, 9.353, 17.573], [9.505, 3.524, 24.075], [4.408, 5.163, 20.282], [1.587, 5.278, 22.972], [4.252, 8.857, 20.39], [2.228, 1.839, 20.791], [5.208, 2.249, 15.856], [1.591, 1.776, 22.971], [0.47, 7.027, 22.682], [9.61, 8.979, 20.455], [6.841, 1.774, 22.979], [6.867, 5.168, 17.203], [9.338, 1.807, 20.105], [8.087, 8.903, 16.888], [8.489, 7.272, 20.411], [5.725, 3.525, 22.687], [7.232, 5.359, 20.733], [1.59, 8.777, 22.97], [0.474, 0.026, 22.681], [0.152, 5.276, 24.497], [5.399, 5.276, 24.5], [9.853, 4.467, 16.308], [3.012, 3.756, 20.427], [9.503, 7.025, 24.074], [8.252, 0.018, 22.494], [4.78, 7.085, 18.734], [1.75, 10.276, 18.721], [6.052, 8.904, 17.032], [8.352, 0.137, 20.388], [2.998, 3.527, 22.49], [9.508, 0.022, 24.073], [8.212, 5.277, 24.448], [8.214, 1.777, 24.449], [0.592, 8.586, 19.014], [2.958, 5.28, 24.443], [7.311, 7.289, 18.794], [8.867, 4.166, 18.889], [6.839, 8.775, 22.977], [2.994, 7.034, 22.488], [0.473, 3.527, 22.682], [2.962, 1.777, 24.443], [4.25, 7.026, 24.072], [5.402, 1.774, 24.5], [3.228, 7.052, 20.191], [4.621, 0.431, 18.895], [8.212, 8.774, 24.45], [6.053, 5.55, 18.968], [3.294, 6.611, 11.168], [8.083, 2.363, 16.334], [3.882, 0.387, 14.517], [6.2, 3.272, 18.974], [1.186, 10.236, 15.552], [8.195, 10.055, 15.269], [3.923, 8.351, 15.555], [10.151, 5.79, 14.15], [0.572, 2.514, 18.192], [3.369, 3.116, 18.486], [9.586, 8.09, 11.623], [5.495, 5.075, 14.77]]}, "structure_after_r2SCAN": {"cell_angstrom": [10.5, 10.5, 30.0], "elements": "O Si Si Si O O O Si O O O Si Si O Si O Si Si Si O Si O O Si O O O Si Si O O O O O Si O O Si O O Si O O O O Si O O Si O O O O Si O Si O O O Si Si O O Si O O O O O O O O Hf O O Hf O O O O Hf O O Hf Hf O Hf O O O Hf O Hf O O O O O Hf O Hf O O O Hf O O Hf O O Hf Hf O O Hf O O O O Hf Hf O O O O Hf O Hf O O Hf O O O Hf O O O Hf O Hf O O Hf Rb Rb O O Rb O Rb Rb Rb O Rb Rb", "tags": "111000111110010001101110010110011100010110000011001010110000011100100001212122111212211222111112212121112212111121222211221111222212112222221121111111111111", "positions_angstrom": [[4.677, 2.594, 12.955], [4.833, 2.965, 11.325], [6.61, 7.091, 9.468], [1.159, 3.825, 6.288], [6.919, 7.622, 6.304], [6.469, 1.469, 6.526], [10.199, 4.078, 10.202], [9.29, 3.22, 11.277], [9.187, 0.284, 12.956], [3.894, 9.664, 11.679], [1.888, 8.372, 13.099], [8.874, 3.632, 6.614], [10.361, 4.846, 8.789], [6.587, 0.972, 13.551], [3.841, 4.795, 6.092], [1.033, 4.197, 7.875], [7.846, 0.888, 7.203], [7.059, 1.302, 10.123], [4.368, 0.056, 10.394], [4.77, 3.497, 5.693], [7.089, 5.206, 11.588], [10.366, 0.638, 10.685], [4.98, 7.46, 13.277], [8.081, 8.376, 7.188], [1.217, 0.791, 8.525], [5.664, 4.54, 11.841], [1.856, 8.238, 7.706], [7.716, 10.321, 13.591], [0.788, 10.298, 9.714], [8.982, 2.022, 6.907], [10.392, 9.069, 9.158], [6.166, 2.583, 10.45], [5.892, 7.758, 10.755], [7.321, 6.521, 12.525], [2.26, 1.358, 7.423], [3.602, 4.779, 7.691], [3.718, 9.927, 8.916], [10.475, 0.976, 12.255], [2.317, 4.683, 5.5], [8.398, 1.97, 10.813], [5.023, 1.394, 14.082], [7.567, 8.204, 8.747], [1.594, 2.268, 6.274], [10.159, 4.002, 5.662], [4.715, 6.122, 5.771], [6.066, 3.047, 6.576], [7.381, 5.776, 10.054], [6.024, 0.055, 10.401], [0.318, 7.854, 8.182], [0.245, 6.421, 8.955], [1.737, 9.447, 10.682], [8.157, 9.908, 6.647], [1.421, 0.456, 12.756], [4.162, 3.597, 8.634], [10.34, 2.601, 12.37], [6.23, 7.776, 12.418], [7.372, 3.883, 6.052], [3.384, 2.216, 8.235], [7.768, 0.681, 8.788], [3.17, 9.232, 7.539], [5.41, 7.195, 6.78], [3.962, 3.945, 10.197], [8.376, 4.306, 12.027], [2.342, 9.618, 12.247], [5.585, 6.609, 8.296], [2.811, 0.039, 6.646], [3.923, 1.556, 10.765], [9.612, 7.793, 7.061], [8.996, 4.578, 7.936], [4.389, 8.449, 6.849], [5.712, 3.369, 8.148], [7.224, 9.057, 12.697], [4.481, -0.334, 23.612], [2.307, 6.95, 18.163], [5.954, -0.333, 22.227], [3.144, 10.098, 19.789], [3.189, 8.424, 23.984], [8.474, 6.666, 22.033], [7.677, 9.878, 18.218], [7.247, 8.438, 20.389], [5.151, 1.804, 17.586], [8.477, 3.166, 22.034], [8.855, 6.932, 15.673], [4.481, 3.167, 23.615], [7.065, 4.92, 22.518], [1.983, 8.377, 20.379], [9.08, 5.375, 16.994], [5.948, 6.668, 22.225], [0.382, 1.416, 24.035], [0.382, 8.418, 24.037], [5.984, 8.62, 18.608], [10.088, 6.438, 18.583], [8.17, 2.935, 19.867], [7.149, 1.237, 20.458], [2.028, 4.896, 20.317], [3.228, -0.332, 22.026], [5.629, 8.416, 24.04], [10.12, 8.996, 17.141], [9.733, 3.166, 23.615], [4.618, 4.8, 19.836], [1.815, 4.921, 22.513], [4.442, 8.494, 19.969], [2.422, 1.48, 20.336], [5.354, 2.069, 15.585], [1.818, 1.419, 22.512], [0.697, 6.67, 22.222], [9.828, 8.641, 19.99], [7.068, 1.417, 22.52], [7.075, 4.846, 16.765], [9.56, 1.473, 19.613], [8.23, 8.599, 16.503], [8.713, 6.936, 19.967], [5.953, 3.168, 22.228], [7.454, 5.027, 20.302], [1.818, 8.419, 22.51], [0.702, -0.331, 22.221], [0.38, 4.918, 24.037], [5.627, 4.918, 24.041], [10.134, 4.262, 15.884], [3.222, 3.406, 19.994], [9.731, 6.668, 23.614], [8.479, -0.339, 22.034], [5.006, 6.727, 18.333], [1.988, 9.907, 18.232], [6.195, 8.534, 16.639], [8.589, -0.197, 19.933], [3.226, 3.169, 22.03], [9.736, -0.335, 23.614], [8.44, 4.92, 23.988], [8.442, 1.419, 23.989], [0.804, 8.232, 18.555], [3.186, 4.923, 23.984], [7.555, 6.945, 18.335], [9.021, 3.878, 18.422], [7.067, 8.418, 22.518], [3.222, 6.677, 22.028], [0.701, 3.17, 22.222], [3.19, 1.42, 23.983], [4.478, 6.669, 23.613], [5.63, 1.417, 24.04], [3.431, 6.688, 19.734], [4.814, 0.073, 18.512], [8.44, 8.417, 23.991], [6.288, 5.198, 18.549], [3.314, 6.613, 11.176], [8.238, 2.277, 15.875], [3.925, 0.286, 14.258], [6.412, 2.955, 18.578], [1.316, 10.404, 15.487], [8.173, 9.978, 15.073], [3.809, 8.254, 15.535], [10.704, 5.716, 13.895], [0.772, 2.44, 17.802], [3.577, 2.77, 18.06], [9.668, 8.042, 11.684], [5.442, 5.053, 14.66]]}, "run_times": ["melt and quench of 2 cells with the learned potential PET-MAD, 64 runs (156 atoms): 2,021 to 5,232 s each on 4 vCPUs (AMD EPYC, Intel Xeon).", "r²SCAN relaxation, 121 runs (156 atoms): 140 to 1,164 s each on 16 vCPUs (AMD EPYC, Intel Xeon).", "HSE06 single point, 4 runs (156 atoms): 389 to 1,005 s each on 16 vCPUs (AMD EPYC, Intel Xeon)."]}